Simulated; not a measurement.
{"formula": "Ag3UI2Cl6", "space_group": "C2/m", "property": "refractive index and optical absorption", "method": {"name": "r²SCAN+U by independent particles, moved to HSE06's gap, without excitons, local fields, phonons or spin–orbit coupling", "program": "dft", "known_error": "We have no test on magnets, and in our tests on 54 other crystals with direct gaps over 1.2 eV, it missed the refractive index measured below the gap by 3% on average."}, "notes": ["Spin–orbit coupling, which is left out, splits a partly filled f shell, and may change the gap and this spectrum markedly.", "The onsets share the error of HSE06's gap. We have no test on such magnets, and in our tests on four magnetic dioxides of actinides HSE06 missed the measured gap by 0.3 eV on average.", "Coordinates of k are in the reciprocal axes of the conventional cell.", "The remaining notes are on the crystal's structure and ground state.", "The ground state's moments on uranium are the spins alone, without the orbital moments that spin–orbit coupling brings. The real moments on uranium, and their order, may be quite different, or they may vanish.", "In our tests on UO₂, CeO₂ and CeF₃, the gap in r²SCAN+U was about 1 to 3 eV too narrow (against the measured gaps in Chen and Kaltsoyannis, J. Phys. Chem. C 126, 11426, 2022; Lukens et al., Chemical Science, 2023; and Itoh et al., Journal of Luminescence, 2009).", "With spin–orbit coupling a gap in r²SCAN+U is usually too narrow, so it needn't be nearer the real one than the gap without.", "r²SCAN+U can choose the wrong magnetic order, or give one to a crystal that really has none."], "caution": "The crystal's structure or ground state is in some doubt; see the notes after the results.", "structure": {"cell": {"a": 14.905, "b": 8.053, "c": 6.14, "beta": 97}, "sites": [["Ag", "2a", 0, 0, 0], ["Ag", "4f", 0.25, 0.25, 0.5], ["U", "2d", 0, 0.5, 0.5], ["I", "4i", 0.1754, 0, 0.2259], ["Cl", "4i", 0.3701, 0, 0.7344], ["Cl", "8j", 0.0773, 0.273, 0.742]], "relaxed_in": "r²SCAN+U (U = 1 eV on uranium)", "starting_structure": "a calculated one from the Alexandria database"}, "values": {"refractive_index_at_long_wavelengths": 2.07, "electronic_permittivity": 4.3, "refractive_index_at_589_nm": 2.56, "refractive_index_at_589_nm_by_polarisation": {"at 31° from a": 2.29, "along b": 2.59, "at 38° from c": 2.79}, "birefringence_at_long_wavelengths": 0.176, "birefringence_at_589_nm": 0.499, "abbe_number": null, "onset_of_direct_absorption_at_1_per_μm_eV": 2.0, "onset_above_band_gap_eV": 0.13, "onset_of_direct_absorption_at_10_per_μm_eV": 2.13, "direct_absorption_at_589_nm_per_μm": 7.8, "efficiency_of_an_ideal_solar_cell_0.5_μm_thick_by_direct_absorption_percent": 21.2}, "ground_state": {"method": "r²SCAN+U", "program": "dft", "energy_above_hull_meV_per_atom": 33, "magnetic_order": "ferromagnetic", "kind_of_order_is_decided_in_this_method": false}, "notes_on_the_results": {"notes": ["Every transition is moved up by 0.93 eV, which makes the least direct gap 1.92 eV, as in HSE06. The band gap in HSE06 is 1.87 eV, and without phonons nothing is absorbed between the two.", "The transition across r²SCAN+U's least direct gap, at the zone-boundary point k = (1, 0, −0.5), is forbidden or nearly so: its Kane energy 2|p|²/m is under 0.01 eV. No transition at that point up to 3.0 eV higher has a mean Kane energy of 1 eV.", "The polarisations' onsets lie close together: their spread, from where one reaches 1 per μm to where all do, is 0.05 eV.", "Up to 9 eV, the mean ε₂, smoothed by 0.1 eV, has 7 peaks, of which the lowest in energy and the most prominent are 2.0 at 2.2 eV, 4.8 at 6.2 eV, 4.3 at 7.1 eV and 4.4 at 7.8 eV.", "Light of 589 nm lies above the direct gap, so the index there is the real part of a complex one, which we haven't tested and which can change fast with the wavelength. The mean index doesn't rise from 656 nm to 486, where it is 2.32 and 2.09, so it has no Abbe number.", "Sunlight (AM1.5G) offers 17.8 mA/cm² above the band gap of 1.87 eV, of which a film 500 nm thick on a mirror, with no reflection at its front, absorbs 14.8 by direct transitions. With only the radiative loss of a perfect absorber with that gap, a film's efficiency would be 21.2%.", "In a magnet one shift for all transitions is crude, and those within an ion's own shell, which colour many such crystals, are missing. With uranium, spin–orbit coupling could lower the edge by anything from almost nothing to about 1.2 eV, and no value from this spectrum is corrected for that. If p, d or f levels of uranium and I form a band edge, spin–orbit coupling mixes them, which can brighten a weak or forbidden transition, though not one that parity forbids. r²SCAN+U misplaces the f levels of uranium, so the transitions from or to them are unreliable.", "The remaining notes are on the crystal's structure and ground state.", "The magnetic order is undecided, since the lowest states are too close to rank with confidence."]}, "run_times": {"this_property": ["HSE06 single point with band energies, 2 runs (12 atoms, 30 k-points, bands at 7 k-points, spin-polarised): 9.1 to 14 min each on 16 vCPUs (Intel Xeon).", "PBEsol+U single point, 2 runs (12 atoms, 9 k-points, spin-polarised): 15 to 21 s each on 4 vCPUs (Intel Xeon).", "PBEsol+U search for the lowest filling of the orbitals (12 atoms, 9 k-points, spin-polarised, light settings): 2.6 min on 4 vCPUs (Intel Xeon).", "r²SCAN+U single point with independent-particle optics, 2 runs (12 atoms, 120 k-points, spin-polarised): 38 s (1 k-point for the optics, 32 empty bands) and 13 min (77 empty bands, k·p interpolation between the k-points) on 16 vCPUs.", "Together these used 10 vCPU-hours."]}}